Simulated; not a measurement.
{"formula": "Mg5Zr7", "space_group": "Cm", "property": "Bader charges", "method": {"name": "r²SCAN, with Bader's analysis of the density", "program": "our DFT code", "known_error": "In our tests on over 100 crystals, our DFT code's and VASP's mean charges of an element differed by 0.01 e in the median, and by about 0.3 e at most, in perchlorates, where our DFT code's match a calculation with all the electrons."}, "notes": ["Sites are numbered by element in the order of the structure's list, and are given only where an element's atoms differ by 0.05 e or more.", "A Bader charge is not an oxidation state: in a salt it's usually smaller, and in an alloy it also counts how the atoms share the space.", "Our own script averages the atoms' charges, and gives any maximum of the density on a bond between two like atoms of a non-metal or metalloid to those atoms.", "Electrons between the atoms, as in an electride, count as an atom's unless the density has a maximum there."], "values": {"mean_charges_e": {"Mg": 0.92, "Zr": -0.64}, "charges_of_unlike_sites_e": {"Mg1": 1.08, "Mg2": 1.09, "Mg3": 0.78, "Mg4": 0.45, "Mg5": 1.17, "Zr1": -0.18, "Zr2": -1.16, "Zr3": -0.66, "Zr4": -0.44, "Zr5": -1.18, "Zr6": -0.33, "Zr7": -0.53}, "mean_basin_volumes_Å3": {"Mg": 12.5, "Zr": 30.2}, "electrons_outside_the_atoms_per_formula_unit": 0.1}, "structure": {"cell": {"a": 16.754, "b": 3.15, "c": 11.099, "beta": 110.41}, "sites": [["Mg", "2a", 0, 0, 0], ["Mg", "2a", 0.0533, 0, 0.755], ["Mg", "2a", 0.1619, 0, 0.243], ["Mg", "2a", 0.6677, 0, 1.0002], ["Mg", "2a", 0.8283, 0, 0.25], ["Zr", "2a", 0.1052, 0, 0.4917], ["Zr", "2a", 0.3316, 0, 0.9938], ["Zr", "2a", 0.3796, 0, 0.7422], ["Zr", "2a", 0.4417, 0, 0.5055], ["Zr", "2a", 0.4979, 0, 0.2532], ["Zr", "2a", 0.721, 0, 0.749], ["Zr", "2a", 0.7688, 0, 0.5008]], "relaxed_in": "r²SCAN", "starting_structure": "a calculated one from the Alexandria database"}, "ground_state": {"method": "r²SCAN", "program": "our DFT code", "energy_above_hull_meV_per_atom": 60, "magnetic_order": "none"}, "notes_on_the_results": {"notes": ["The density has maxima away from the nuclei, whose 0.10 electrons per formula unit belong to no atom."]}, "run_times": {"this_property": ["Our DFT code, r²SCAN single point with Bader charges (12 atoms, 400 k-points): 43 s on 16 vCPUs (AMD EPYC)."]}}